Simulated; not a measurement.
{"formula": "C15H14Cl2CuN6O2", "space_group": "P-1", "property": "electric field gradients and quadrupole couplings", "method": {"name": "r²SCAN+rVV10", "program": "dft", "known_error": "In our tests on 74 crystals, none a known magnet or with a U, 83 quadrupole couplings lay typically 10% from the measured ones, but small ones can be far off, and in four salts with nearly degenerate d orbitals Fe's Mössbauer splittings were mostly 1.6 to 3 times too large."}, "notes": ["The gradients are for atoms at rest. Vzz is the tensor's principal value of largest size. A coupling is the size of eQVzz/h, for the isotope's tabulated quadrupole moment Q (Stone, IAEA, INDC(NDS)-0833, 2021). A site's number counts its element's sites in the structure's order.", "The gradients are those of the magnetic state, whose order, uneven filling of the orbitals or slight distortion can give a site a gradient or an asymmetry that the structure's symmetry forbids. Where it makes a site's atoms differ, the largest is given. An NQR line leaves out the hyperfine field of that order, which would split it.", "Our tests had no ²H, and no ¹⁴N in a molecule. Where water or a CH₃, NH₃ or NH₄ group turns, a measured coupling is an average, and can be far smaller.", "The remaining notes are on the crystal's structure and ground state.", "Without a U, the gap in r²SCAN+rVV10 of a compound with moments on an open d shell can be several times too narrow.", "r²SCAN+rVV10 can choose the wrong magnetic order, or give one to a crystal that really has none."], "caution": "Some of these results are doubtful; see the notes after them.", "structure": {"cell": {"a": 9.342, "b": 9.38, "c": 11.768, "alpha": 95.6, "beta": 105.01, "gamma": 118.98}, "sites": [["Cu", "2i", 0.0001, 0.0875, 0.1322], ["C", "2i", 0.1187, 0.7465, 0.3512], ["C", "2i", 0.1893, 0.863, 0.4757], ["C", "2i", 0.2039, 0.7377, 0.9108], ["C", "2i", 0.2078, 0.6075, 0.8444], ["C", "2i", 0.2778, 0.8132, 0.5761], ["C", "2i", 0.3116, 0.4463, 0.5442], ["C", "2i", 0.313, 0.3059, 0.5682], ["C", "2i", 0.3335, 0.8391, 0.0245], ["C", "2i", 0.3393, 0.5733, 0.8834], ["C", "2i", 0.4032, 0.3827, 0.2882], ["C", "2i", 0.4055, 0.5267, 0.2639], ["C", "2i", 0.4515, 0.3194, 0.6628], ["C", "2i", 0.4561, 0.601, 0.6191], ["C", "2i", 0.4657, 0.8078, 0.063], ["C", "2i", 0.4696, 0.6787, 0.9937], ["O", "2i", 0.013, 0.4199, 0.6422], ["O", "2i", 0.4249, 0.8227, 0.5478], ["N", "2i", 0.0184, 0.3766, 0.2613], ["N", "2i", 0.0631, 0.7408, 0.8411], ["N", "2i", 0.0651, 0.5423, 0.7412], ["N", "2i", 0.2809, 0.2136, 0.237], ["N", "2i", 0.338, 0.126, 0.2901], ["N", "2i", 0.4947, 0.2354, 0.3746], ["H", "2i", 0.0553, 0.7859, 0.2809], ["H", "2i", 0.0844, 0.8675, 0.4972], ["H", "2i", 0.2188, 0.7332, 0.3287], ["H", "2i", 0.1911, 0.6837, 0.5778], ["H", "2i", 0.2043, 0.182, 0.5126], ["H", "2i", 0.2069, 0.4363, 0.4706], ["H", "2i", 0.2817, 0.9897, 0.4726], ["H", "2i", 0.3006, 0.5168, 0.1905], ["H", "2i", 0.3305, 0.9383, 0.0773], ["H", "2i", 0.3384, 0.4721, 0.8296], ["H", "2i", 0.3272, 0.8997, 0.6654], ["H", "2i", 0.4434, 0.2042, 0.6783], ["H", "2i", 0.4197, 0.3352, 0.9717], ["H", "2i", 0.4257, 0.1142, 0.8521], ["Cl", "2i", 0.046, 0.1687, 0.9577], ["Cl", "2i", 0.0929, 0.017, 0.7178]], "relaxed_in": "r²SCAN+rVV10", "starting_structure": "a measured one from the Crystallography Open Database"}, "values": {"sites": {"Cu": {"Vzz_1e21_V_per_m2": -16.4, "asymmetry": 0.4, "Vzz_axis": "towards a neighbouring N", "isotope": "63Cu", "quadrupole_coupling_size_MHz": 87.2, "highest_NQR_line_MHz": 44.7}, "C1": {"Vzz_1e21_V_per_m2": 5.55, "asymmetry": 0.17}, "C2": {"Vzz_1e21_V_per_m2": 1.04, "asymmetry": 0.82}, "C3": {"Vzz_1e21_V_per_m2": -2.19, "asymmetry": 0.1}, "C4": {"Vzz_1e21_V_per_m2": -2.77, "asymmetry": 0.27}, "C5": {"Vzz_1e21_V_per_m2": 5.07, "asymmetry": 0.07}, "C6": {"Vzz_1e21_V_per_m2": 2.37, "asymmetry": 0.58}, "C7": {"Vzz_1e21_V_per_m2": 3.14, "asymmetry": 0.12}, "C8": {"Vzz_1e21_V_per_m2": 2.71, "asymmetry": 0.39}, "C9": {"Vzz_1e21_V_per_m2": 2.27, "asymmetry": 0.59}, "C10": {"Vzz_1e21_V_per_m2": -2.01, "asymmetry": 0.34}, "C11": {"Vzz_1e21_V_per_m2": 2.62, "asymmetry": 0.32}, "C12": {"Vzz_1e21_V_per_m2": 2.82, "asymmetry": 0.08}, "C13": {"Vzz_1e21_V_per_m2": -2.76, "asymmetry": 0.3}, "C14": {"Vzz_1e21_V_per_m2": 2.99, "asymmetry": 0.15}, "C15": {"Vzz_1e21_V_per_m2": 3.24, "asymmetry": 0.11}, "O1": {"Vzz_1e21_V_per_m2": 25.1, "asymmetry": 0.96, "isotope": "17O", "quadrupole_coupling_size_MHz": 15.5, "highest_NQR_line_MHz": 4.14}, "O2": {"Vzz_1e21_V_per_m2": 24.7, "asymmetry": 0.98, "isotope": "17O", "quadrupole_coupling_size_MHz": 15.3, "highest_NQR_line_MHz": 4.06}, "N1": {"Vzz_1e21_V_per_m2": -8.69, "asymmetry": 0.74, "isotope": "14N", "quadrupole_coupling_size_MHz": 4.29, "highest_NQR_line_MHz": 4.02}, "N2": {"Vzz_1e21_V_per_m2": 5.7, "asymmetry": 0.87, "isotope": "14N", "quadrupole_coupling_size_MHz": 2.81, "highest_NQR_line_MHz": 2.72}, "N3": {"Vzz_1e21_V_per_m2": -9.78, "asymmetry": 0.58, "isotope": "14N", "quadrupole_coupling_size_MHz": 4.84, "highest_NQR_line_MHz": 4.33}, "N4": {"Vzz_1e21_V_per_m2": -7.11, "asymmetry": 0.69, "isotope": "14N", "quadrupole_coupling_size_MHz": 3.52, "highest_NQR_line_MHz": 3.24}, "N5": {"Vzz_1e21_V_per_m2": -8.93, "asymmetry": 0.7, "isotope": "14N", "quadrupole_coupling_size_MHz": 4.41, "highest_NQR_line_MHz": 4.08}, "N6": {"Vzz_1e21_V_per_m2": -10.1, "asymmetry": 0.62, "isotope": "14N", "quadrupole_coupling_size_MHz": 4.99, "highest_NQR_line_MHz": 4.51}, "H1": {"Vzz_1e21_V_per_m2": 2.6, "asymmetry": 0.09, "isotope": "2H", "quadrupole_coupling_size_MHz": 0.18, "highest_NQR_line_MHz": 0.139}, "H2": {"Vzz_1e21_V_per_m2": 2.7, "asymmetry": 0.02, "isotope": "2H", "quadrupole_coupling_size_MHz": 0.187, "highest_NQR_line_MHz": 0.141}, "H3": {"Vzz_1e21_V_per_m2": 2.67, "asymmetry": 0.09, "isotope": "2H", "quadrupole_coupling_size_MHz": 0.184, "highest_NQR_line_MHz": 0.142}, "H4": {"Vzz_1e21_V_per_m2": 2.65, "asymmetry": 0.08, "isotope": "2H", "quadrupole_coupling_size_MHz": 0.183, "highest_NQR_line_MHz": 0.141}, "H5": {"Vzz_1e21_V_per_m2": 2.81, "asymmetry": 0.06, "isotope": "2H", "quadrupole_coupling_size_MHz": 0.194, "highest_NQR_line_MHz": 0.149}, "H6": {"Vzz_1e21_V_per_m2": 2.83, "asymmetry": 0.07, "isotope": "2H", "quadrupole_coupling_size_MHz": 0.195, "highest_NQR_line_MHz": 0.15}, "H7": {"Vzz_1e21_V_per_m2": 2.77, "asymmetry": 0.03, "isotope": "2H", "quadrupole_coupling_size_MHz": 0.191, "highest_NQR_line_MHz": 0.145}, "H8": {"Vzz_1e21_V_per_m2": 2.91, "asymmetry": 0.06, "isotope": "2H", "quadrupole_coupling_size_MHz": 0.201, "highest_NQR_line_MHz": 0.154}, "H9": {"Vzz_1e21_V_per_m2": 2.84, "asymmetry": 0.06, "isotope": "2H", "quadrupole_coupling_size_MHz": 0.196, "highest_NQR_line_MHz": 0.15}, "H10": {"Vzz_1e21_V_per_m2": 2.84, "asymmetry": 0.07, "isotope": "2H", "quadrupole_coupling_size_MHz": 0.196, "highest_NQR_line_MHz": 0.15}, "H11": {"Vzz_1e21_V_per_m2": 2.68, "asymmetry": 0.06, "isotope": "2H", "quadrupole_coupling_size_MHz": 0.185, "highest_NQR_line_MHz": 0.142}, "H12": {"Vzz_1e21_V_per_m2": 2.94, "asymmetry": 0.07, "isotope": "2H", "quadrupole_coupling_size_MHz": 0.203, "highest_NQR_line_MHz": 0.156}, "H13": {"Vzz_1e21_V_per_m2": 2.83, "asymmetry": 0.05, "isotope": "2H", "quadrupole_coupling_size_MHz": 0.196, "highest_NQR_line_MHz": 0.15}, "H14": {"Vzz_1e21_V_per_m2": 2.81, "asymmetry": 0.05, "isotope": "2H", "quadrupole_coupling_size_MHz": 0.194, "highest_NQR_line_MHz": 0.148}, "Cl1": {"Vzz_1e21_V_per_m2": -11.2, "asymmetry": 0.15, "isotope": "35Cl", "quadrupole_coupling_size_MHz": 22.2, "highest_NQR_line_MHz": 11.1}, "Cl2": {"Vzz_1e21_V_per_m2": 14.5, "asymmetry": 0.13, "isotope": "35Cl", "quadrupole_coupling_size_MHz": 28.7, "highest_NQR_line_MHz": 14.4}}}, "ground_state": {"method": "r²SCAN+rVV10", "program": "dft", "energy_above_hull_meV_per_atom": 392, "magnetic_order": "ferromagnetic", "kind_of_order_is_decided_in_this_method": false}, "notes_on_the_results": {"notes": ["By Löwdin's projections, Cu's d orbitals hold 9.39 electrons, and dxy + dx²−y² − (dxz + dyz)/2 − dz² is −0.53, with z along the axis of Vzz. These counts move charge from anions to cations, so they compare only between sites with like neighbours, and to about 0.03 electron. A positive imbalance makes Vzz more positive, but uneven p orbitals, which aren't counted, often outweigh it.", "Where the asymmetry is near 1, Vzz's sign and axis say little.", "The remaining notes are on the crystal's structure and ground state.", "Its volume ends 5% smaller than in the measured structure from which it began. The calculation leaves out thermal and zero-point expansion.", "The magnetic order is undecided, since the lowest states are too close to rank with confidence.", "The gap depends on the order: in r²SCAN+rVV10 and on the same k-points, another state, with opposed spins and no net moment, has a gap that is 0.15 eV wider."]}, "run_times": {"this_property": ["r²SCAN+rVV10 single point with electric field gradients (80 atoms, 48 k-points, spin-polarised): 2.4 min on 16 vCPUs (AMD EPYC).", "r²SCAN+rVV10 single point (80 atoms, 48 k-points, spin-polarised): 3.0 min on 16 vCPUs (AMD EPYC).", "Together these used 86 vCPU-minutes."]}}